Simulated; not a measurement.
{"formula": "NaHg2GaF8", "space_group": "P2/m", "property": "electric field gradients and quadrupole couplings", "method": {"name": "r²SCAN", "program": "dft", "known_error": "These runs use's own PAW data, which differ from the ground state's."}, "notes": ["The gradients are for atoms at rest. Vzz is the tensor's principal value of largest size. A coupling is the size of eQVzz/h, for the isotope's tabulated quadrupole moment Q (Stone, IAEA, INDC(NDS)-0833, 2021). A site's number counts its element's sites in the structure's order.", "Spin–orbit coupling is left out, which can move the gradients at and beside Hg. In our tests it moved some heavy elements' by next to nothing, and Bi's in Bi₂Se₃ by over half.", "We haven't compared a gradient at Hg with measurement, so the known error doesn't cover it.", "The remaining notes are on the crystal's structure and ground state.", "The gap of a halide in r²SCAN is typically 25 to 35% too narrow, by our tests.", "With spin–orbit coupling a gap in r²SCAN is usually too narrow, so it needn't be nearer the real one than the gap without."], "caution": "Some of these results are doubtful; see the notes after them.", "structure": {"cell": {"a": 4.994, "b": 6.937, "c": 5.034, "beta": 90.47}, "sites": [["Na", "1a", 0, 0, 0], ["Hg", "2l", 0.5, 0.2533, 0.5], ["Ga", "1b", 0, 0.5, 0], ["F", "2m", 0.2784, 0, 0.3299], ["F", "2n", 0.2492, 0.5, 0.2963], ["F", "4o", 0.1974, 0.2992, 0.8417]], "relaxed_in": "r²SCAN", "starting_structure": "a calculated one from the Alexandria database"}, "values": {"sites": {"Na": {"Vzz_1e21_V_per_m2": -1.92, "asymmetry": 0.83, "isotope": "23Na", "quadrupole_coupling_size_MHz": 4.82, "highest_NQR_line_MHz": 2.67}, "Hg": {"Vzz_1e21_V_per_m2": -6.93, "asymmetry": 0.69, "Vzz_axis": "along b", "isotope": "201Hg", "quadrupole_coupling_size_MHz": 64.8, "highest_NQR_line_MHz": 34.9}, "Ga": {"Vzz_1e21_V_per_m2": 3.6, "asymmetry": 0.65, "isotope": "69Ga", "quadrupole_coupling_size_MHz": 14.9, "highest_NQR_line_MHz": 7.94}, "F1": {"Vzz_1e21_V_per_m2": -7.71, "asymmetry": 0.71}, "F2": {"Vzz_1e21_V_per_m2": 10.1, "asymmetry": 0.91}, "F3": {"Vzz_1e21_V_per_m2": 11.2, "asymmetry": 0.38}}}, "ground_state": {"method": "r²SCAN", "program": "dft", "energy_above_hull_meV_per_atom": 42, "magnetic_order": "none"}, "notes_on_the_results": {"notes": ["Where the asymmetry is near 1, Vzz's sign and axis say little."]}, "run_times": {"this_property": ["r²SCAN single point with electric field gradients (12 atoms, 216 k-points): 19 s on 4 vCPUs (Intel Xeon)."]}}